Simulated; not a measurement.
{"formula": "MnCo3Ga4", "space_group": "P4/mmm", "property": "Bader charges", "method": {"name": "r²SCAN, with Bader's analysis of the density", "program": "our DFT code", "known_error": "In our tests on over 100 crystals, our DFT code's and VASP's mean charges of an element differed by 0.01 e in the median, and by about 0.3 e at most, in perchlorates, where our DFT code's match a calculation with all the electrons."}, "notes": ["Sites are numbered by element in the order of the structure's list, and are given only where an element's atoms differ by 0.05 e or more.", "A Bader charge is not an oxidation state: in a salt it's usually smaller, and in an alloy it also counts how the atoms share the space.", "Our own script averages the atoms' charges, and gives any maximum of the density on a bond between two like atoms of a non-metal or metalloid to those atoms.", "Electrons between the atoms, as in an electride, count as an atom's unless the density has a maximum there.", "The remaining notes are on the crystal's structure and ground state.", "r²SCAN puts the magnetic metals Cr, Fe and Co too low in energy beside many of their compounds, so one that has been made can seem unstable, most of all where that element is among its competing phases.", "r²SCAN can give a metal moments that are too large, or that the real one lacks, and can choose the wrong order."], "structure": {"cell": {"a": 2.887, "c": 11.696}, "sites": [["Mn", "1a", 0, 0, 0], ["Co", "1b", 0, 0, 0.5], ["Co", "2g", 0, 0, 0.2593], ["Ga", "2h", 0.5, 0.5, 0.1417], ["Ga", "2h", 0.5, 0.5, 0.3801]], "relaxed_in": "r²SCAN", "starting_structure": "a calculated one from the Alexandria database"}, "values": {"mean_charges_e": {"Mn": 0.29, "Co": -0.33, "Ga": 0.18}, "charges_of_unlike_sites_e": {"Ga1": 0.03, "Ga2": 0.33}, "mean_basin_volumes_Å3": {"Mn": 12.4, "Co": 12.0, "Ga": 12.3}}, "ground_state": {"method": "r²SCAN", "program": "our DFT code", "energy_above_hull_meV_per_atom": 39, "magnetic_order": "ferrimagnetic"}, "run_times": {"this_property": ["Our DFT code, r²SCAN single point with Bader charges (8 atoms, 1,024 k-points, spin-polarised): 1.7 min on 4 vCPUs (AMD EPYC)."]}}